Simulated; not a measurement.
{"material": "amorphous Si₆₆Zn₂₃Ca₁₁ oxide", "family": "silicate glasses and oxynitrides", "design": {"base": "Si", "second": "Ca", "second_percent": 11, "third": "Zn", "third_percent": 23, "fourth": null, "fourth_percent": 0, "nitrogen": 0}, "nominal_atomic_percent": {"Ca": 4.14, "O": 62.41, "Si": 24.81, "Zn": 8.65}, "method": "One cell of this glass, which learned potentials quenched from the melt and DFT then relaxed. One cell's values scatter about the glass's. Springs kept the hot anions from pairing. So fast a quench leaves more disorder than a real glass has, and the composition may really crystallise or unmix. VASP then calculated the cells in r²SCAN+rVV10 at one k-point, without spin. A cell counts as relaxed if no force is over 0.15 eV/Å. A learned potential proposes how the ions follow a strain or a field, and directions in which it slides are pinned. That can leave one cell's modulus a fifth too high. The moduli are Voigt's averages, an upper bound. Neighbours are counted within 1.32 times the cation's usual distance to its three nearest anions, and their means are over the cations. The mean bond length averages each kind of bond's median. The formation energy is from the elements' crystals and molecules, whose runs had their own cutoff and k-meshes, with no correction. The electrons' responses are plain r²SCAN's. The spectrum is of independent electrons on a finer mesh, with the empty bands raised by HSE06's shift. Tauc's line is fitted where α is 30,000 to 200,000 per cm, and no gap is given where it ends well below the cells' lowest transitions. The index is at 633 nm, from ε∞ in a finite field, with that spectrum's dispersion.", "check_against_measurements": {"summary": "Against measurements on dense films and bulk glasses of oxides and oxynitrides, this method's mean error, and its root-mean-square error in a change, were: density 1% low and 5% (45 cases); Young's modulus 18% low and 21% (29 cases); index 1% high and 3% (34 cases); dielectric constant κ 3% low and 37% (76 cases); Tauc gap 13% low and 23% (31 cases, and 1 with no value). Over amorphous materials of all sorts, they were 1% high and 2% for 50 bond lengths, and 1% high and 13% for 53 coordination numbers. No formation energy or thermal conductivity was compared.", "properties": {"density": {"bar": "met", "least_change_taken_as_resolved": "12%"}, "Young's modulus": {"bar": "missed, with an error in a change of 21% (23% among films), against a bar of 11% and 64% for predicting no change", "least_change_taken_as_resolved": "26%"}, "refractive index": {"bar": "missed, with an error in a change of 4.1% among films, against a bar of 3.5% and 19% for predicting no change", "least_change_taken_as_resolved": "7%"}, "dielectric constant κ": {"bar": "missed, with an error in a change of 37% (45% among films), against a bar of 15% and 90% for predicting no change", "least_change_taken_as_resolved": "45%"}, "Tauc gap": {"bar": "missed, with an error in a change of 23%, against a bar of 9% and 39% for predicting no change", "least_change_taken_as_resolved": "26%"}, "mean bond length": {"bar": "missed, with an error in a change of 2.7% among films, against a bar of 2% and 22% for predicting no change", "least_change_taken_as_resolved": "4%"}, "mean coordination number": {"bar": "missed, with an error in a change of 13% (15% among films), against a bar of 10% and 69% for predicting no change", "least_change_taken_as_resolved": "17%"}}}, "atoms_in_the_cell": {"Ca": 5, "O": 61, "Si": 24, "Zn": 8}, "density_g_per_cm3": 2.98, "youngs_modulus_gpa": 77.066, "mean_coordination": 4.243, "mean_bond_length_angstrom": 1.845, "formation_energy_ev_per_atom": -2.785, "bulk_modulus_gpa": 55.091, "shear_modulus_gpa": 30.416, "failures": [], "structure_from_the_learned_potential": {"cubic_cell_side_angstrom": 11.036, "positions_angstrom": {"Ca": [[2.985, 1.292, 6.317], [3.278, 0.404, 2.362], [6.734, 6.3, 3.014], [0.906, 4.5, 5.332], [6.04, 0.469, 4.589]], "O": [[3.833, 5.51, 6.974], [10.998, 5.329, 3.525], [8.144, 3.883, 10.534], [1.706, 0.019, 0.696], [8.372, 7.683, 6.356], [9.463, 1.028, 7.037], [5.644, 6.23, 8.713], [8.231, 6.224, 8.563], [4.123, 6.549, 0.489], [5.242, 5.271, 4.08], [1.23, 9.218, 4.423], [9.037, 6.072, 2.002], [10.051, 3.389, 8.773], [1.228, 8.838, 10.197], [6.977, 4.275, 1.849], [2.059, 7.173, 7.974], [6.811, 1.313, 7.012], [4.987, 2.444, 5.665], [3.804, 11.014, 4.596], [3.999, 1.266, 8.2], [1.003, 4.769, 7.825], [3.813, 8.179, 6.333], [7.093, 2.343, 3.7], [10.599, 7.081, 7.815], [8.223, 8.509, 1.712], [7.442, 9.523, 4.537], [7.324, 3.717, 6.309], [3.289, 9.051, 0.972], [8.068, 10.355, 8.371], [0.258, 0.709, 5.132], [2.036, 6.45, 5.341], [9.371, 7.775, 3.966], [0.755, 2.447, 6.966], [0.605, 6.031, 10.075], [9.281, 3.365, 2.381], [1.698, 2.198, 2.027], [3.499, 4.941, 9.504], [7.256, 1.836, 1.105], [7.045, 6.136, 10.964], [9.484, 5.254, 6.469], [5.369, 4.178, 10.947], [4.212, 2.472, 2.631], [2.978, 4.334, 1.137], [9.824, 3.001, 5.355], [4.924, 0.871, 10.844], [2.49, 4.037, 3.812], [7.153, 10.554, 10.933], [3.134, 10.271, 9.614], [5.557, 10.3, 8.863], [1.403, 10.218, 6.829], [8.417, 4.913, 4.188], [5.433, 3.673, 8.012], [2.796, 7.149, 2.736], [9.946, 9.618, 5.706], [5.795, 10.965, 2.168], [10.034, 1.953, 11.033], [7.074, 8.298, 9.607], [1.479, 2.622, 9.597], [8.071, 1.786, 9.195], [5.292, 7.979, 2.398], [10.948, 7.903, 1.913]], "Si": [[7.708, 2.839, 2.316], [8.715, 8.727, 5.13], [6.06, 2.79, 6.808], [9.156, 2.718, 9.994], [2.274, 9.821, 10.955], [2.803, 3.276, 2.401], [6.905, 4.549, 0.236], [0.785, 6.237, 8.525], [0.611, 3.277, 8.488], [3.896, 7.679, 1.656], [8.664, 4.16, 5.599], [9.395, 7.664, 2.323], [6.982, 6.727, 9.455], [6.972, 9.871, 9.477], [0.434, 10.117, 5.515], [8.113, 0.862, 7.905], [4.616, 5.04, 8.318], [4.401, 0.296, 9.356], [2.987, 6.855, 6.602], [3.943, 4.984, 0.04], [6.265, 0.588, 0.75], [9.582, 4.867, 2.971], [10.545, 1.75, 6.128], [9.136, 6.612, 7.301]], "Zn": [[1.823, 9.174, 8.332], [3.154, 9.371, 5.088], [6.732, 9.314, 2.513], [0.47, 7.403, 0.219], [5.3, 3.402, 3.93], [0.878, 1.826, 0.29], [3.459, 5.737, 3.948], [1.014, 7.375, 3.572]]}}, "structure_relaxed_by_dft": {"cubic_cell_side_angstrom": 10.977, "positions_angstrom": {"Ca": [[2.962, 1.29, 6.241], [3.252, 0.4, 2.346], [6.723, 6.303, 3.008], [0.909, 4.469, 5.332], [6.004, 0.457, 4.57]], "O": [[3.814, 5.449, 6.921], [10.968, 5.318, 3.509], [8.093, 3.877, 10.481], [1.675, 0.025, 0.703], [8.324, 7.648, 6.354], [9.432, 1.015, 6.993], [5.597, 6.2, 8.676], [8.193, 6.169, 8.549], [4.09, 6.513, 0.47], [5.239, 5.263, 4.066], [1.227, 9.153, 4.359], [9.013, 6.04, 1.959], [10.005, 3.375, 8.724], [1.2, 8.793, 10.134], [6.947, 4.257, 1.87], [2.083, 7.14, 7.947], [6.774, 1.279, 6.945], [4.949, 2.438, 5.627], [3.774, 10.959, 4.552], [3.998, 1.291, 8.119], [1.028, 4.735, 7.78], [3.842, 8.118, 6.271], [7.082, 2.32, 3.704], [10.562, 7.046, 7.801], [8.162, 8.47, 1.685], [7.38, 9.472, 4.515], [7.288, 3.691, 6.28], [3.276, 9.01, 0.949], [8.039, 10.286, 8.325], [0.27, 0.707, 5.06], [2.014, 6.425, 5.322], [9.279, 7.704, 3.944], [0.762, 2.427, 6.921], [0.64, 5.966, 10.047], [9.259, 3.342, 2.36], [1.654, 2.188, 2.07], [3.46, 4.891, 9.451], [7.213, 1.84, 1.096], [6.978, 6.109, 10.94], [9.449, 5.226, 6.438], [5.32, 4.132, 10.916], [4.197, 2.464, 2.597], [2.921, 4.321, 1.149], [9.783, 2.987, 5.299], [4.875, 0.894, 10.779], [2.494, 4.006, 3.838], [7.106, 10.513, 10.88], [3.091, 10.252, 9.543], [5.516, 10.245, 8.818], [1.403, 10.169, 6.764], [8.381, 4.897, 4.152], [5.424, 3.637, 7.997], [2.773, 7.107, 2.716], [9.892, 9.566, 5.657], [5.732, 10.925, 2.159], [9.961, 1.933, 0.003], [7.033, 8.252, 9.577], [1.484, 2.577, 9.56], [8.007, 1.792, 9.123], [5.262, 7.941, 2.39], [10.893, 7.896, 1.908]], "Si": [[7.687, 2.82, 2.316], [8.649, 8.673, 5.112], [6.023, 2.76, 6.776], [9.093, 2.709, 9.936], [2.248, 9.779, 10.887], [2.776, 3.261, 2.412], [6.852, 4.52, 0.258], [0.814, 6.197, 8.496], [0.626, 3.247, 8.445], [3.872, 7.639, 1.639], [8.622, 4.14, 5.564], [9.342, 7.637, 2.299], [6.937, 6.684, 9.424], [6.933, 9.819, 9.428], [0.439, 10.057, 5.449], [8.075, 0.847, 7.846], [4.589, 4.996, 8.276], [4.367, 0.319, 9.287], [2.992, 6.815, 6.568], [3.897, 4.945, 0.046], [6.21, 0.605, 0.745], [9.554, 4.847, 2.942], [10.5, 1.736, 6.068], [9.096, 6.573, 7.288]], "Zn": [[1.788, 9.143, 8.278], [3.149, 9.292, 5.021], [6.687, 9.286, 2.495], [0.461, 7.354, 0.227], [5.286, 3.395, 3.905], [0.854, 1.814, 0.324], [3.455, 5.718, 3.937], [0.99, 7.292, 3.562]]}}, "run_times": ["melt and quench on the learned potential PET-MAD-S 1.6 (with VASP's single points, to correct its pressure), 6 runs (98 to 101 atoms): 3,524 to 9,009 s each on 4 vCPUs (AMD EPYC, Intel Xeon).", "r²SCAN+rVV10 relaxation in VASP, 6 runs (98 to 101 atoms): 614 to 3,551 s each on 16 vCPUs (AMD EPYC).", "r²SCAN response to a field in VASP, 4 runs (99 to 101 atoms): 1,234 to 2,352 s each on 16 vCPUs (AMD EPYC).", "r²SCAN+rVV10 force constants in VASP, 4 runs (99 to 101 atoms): 1,385 to 1,730 s each on 16 vCPUs (AMD EPYC).", "r²SCAN+rVV10 elastic constants in VASP, 5 runs (98 to 101 atoms): 2,200 to 2,833 s each on 16 vCPUs (AMD EPYC, Intel Xeon).", "HSE06 levels in VASP, 4 runs (99 to 101 atoms): 216 to 276 s each on 16 vCPUs (AMD EPYC, Intel Xeon).", "r²SCAN optical spectrum in VASP, 4 runs (99 to 101 atoms): 753 to 1,062 s each on 16 vCPUs (AMD EPYC).", "r²SCAN+rVV10 elastic constants in VASP, with no result: 2,323 s on 16 vCPUs (AMD EPYC)."]}